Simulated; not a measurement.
{"formula": "Ca4CuIn", "space_group": "C2/c", "property": "orbital make-up of the electronic states", "method": {"name": "r²SCAN, with Löwdin's projections of the states", "program": "our DFT code", "known_error": "In our tests on 61 crystals, our DFT code and VASP agreed within 0.05 eV on a centre and 1 point on a share nine times in ten, but another choice of orbitals often changes a share by 10 to 60% of itself, and typically moves a centre by 0.1 eV, or by 0.3 for an early metal's d and 0.7 for a metal's p."}, "notes": ["Our DFT code projects the states on free atoms' orbitals, made orthogonal by Löwdin's method, and our own script averages over energy, so counts and shares are approximate.", "A shell's centre is the mean energy of the middle 80% of its filled states, over all its element's atoms, and its marks are the means around their 10% and 90% points. Its count includes its share of the bonds, so a formally empty shell has one too.", "Energies are from the Fermi level, and states are counted down to −12 eV, or −17 for In 5s and In 5p. A shell may have gaps between its marks, so its centre is a mean and needn't be a level. Weight in a distant band can pull a mark far out, and the centre too.", "Densities of states are of both spins, and are converged to about 5%, except beside narrow peaks and in dips. Those at the Fermi level are averaged over about 0.1 eV, so beside a steep edge they take in its tail.", "The rest of the states lies in shells that aren't named, such as most elements' outer s, or in no orbital, as between the atoms. Most metals' empty p shells aren't projected on, so their neighbours' counts and shares take in part of that weight.", "The empty d shell of Ca is projected on for the shares, and not for the counts.", "The d shell of Ca is wide enough to take in part of the neighbours' states, so its weight at the Fermi level can be too high.", "These states are calculated without spin–orbit coupling, which would split In 5p."], "values": {"filled_shells": {"Cu 3d": {"electrons_per_atom": 9.9, "centre_eV": -2.92, "lower_mark_eV": -3.1, "upper_mark_eV": -2.5}, "In 5s": {"electrons_per_atom": 1.7, "centre_eV": -5.21, "lower_mark_eV": -5.9, "upper_mark_eV": -2.5}, "In 5p": {"electrons_per_atom": 3.7, "centre_eV": -1.17, "lower_mark_eV": -2.4, "upper_mark_eV": -0.2}}, "states_at_the_fermi_level_per_eV_per_atom": 0.61, "mean_states_per_eV_per_atom_in_ranges_from_the_fermi_level": {"−1.5 to 0 eV": 0.61, "−0.3 to 0 eV": 0.76, "0 to 0.3 eV": 0.56, "0 to 1.5 eV": 0.86}, "shares_at_the_fermi_level_percent": {"Ca 3d": 50, "In 5p": 21, "Cu 3d": 1, "the rest": 27}, "states_at_the_fermi_level_per_eV_per_atom_of_its_element": {"Ca 3d": 0.46, "Cu 3d": 0.046, "In 5s": 0.017, "In 5p": 0.77}}, "structure": {"cell": {"a": 9.328, "b": 13.983, "c": 5.965, "beta": 108.77}, "sites": [["Ca", "8f", 0.1167, 0.17, 0.0586], ["Ca", "8f", 0.1989, 0.4255, 0.3545], ["Cu", "4e", 0, 0.0012, 0.25], ["In", "4e", 0, 0.6331, 0.25]], "relaxed_in": "r²SCAN", "starting_structure": "a calculated one from the Alexandria database"}, "ground_state": {"method": "r²SCAN", "program": "our DFT code", "energy_above_hull_meV_per_atom": 82, "magnetic_order": "none"}, "notes_on_the_results": {"notes": ["Within 1.5 eV of the Fermi level the density of states, per eV and atom and averaged over about 0.1 eV, is highest (1.29) at the upper end of that range. Within 1.5 eV of the Fermi level it is lowest (0.45) at the lower end of that range."]}, "run_times": {"this_property": ["Our DFT code, r²SCAN single point with density of states, 2 runs (12 atoms, 175 k-points, 972-point k-mesh for the density of states): 52 to 55 s each on 16 vCPUs (AMD EPYC).", "Of these, the runs added for the analysis of the shells (methods run: r²SCAN) used 14 vCPU-minutes.", "Of these, the runs added for the analysis of the Fermi level (methods run: r²SCAN) used 15 vCPU-minutes.", "A calculation may also rest on runs that weren't added for it."]}}